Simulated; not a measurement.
{"material": "amorphous SiO₂/largely crystalline HfO₂ with an oxide layer of 50% Sm and 50% V", "family": "dipole layers between amorphous silica and largely crystalline hafnia", "design": {"dopant": "Sm", "codopant": "V", "share": 50}, "added_cations_1e14_per_cm2": {"Sm": 3.63, "V": 3.63}, "method": "Learned potentials made this structure. NEP89 quenched the two films, and PET-MAD relaxed them, and then, with every mass set to 25 u, melted the middle of the stack at 5000 K, held it at 3200 K for 4.5 ps, cooled it to 1400 K in 9 ps and then to 100 K, and relaxed it. r²SCAN in our DFT code at 500 eV (PAW, Γ point, dipole correction) then relaxed it for up to 12 steps, towards 0.12 eV/Å. Atoms tagged 0 stayed where the potentials put them, and those tagged 2 moved as one body. The undoped stacks' and crystalline oxides' values were calculated beforehand in our DFT code, with the same PAW files. A threshold shift is the vacuum step of a blank, which is the same stack with a layer of HfO₂, less this stack's. The learned potential is poor for open 4f shells, so it melted Y in place of Sm, and only the DFT relaxation tells the two apart. There Sm is trivalent, with its 4f electrons held in the core, so their levels are left out of the gap.", "check_against_measurements": "This method missed its check: for six elements, differences between mean shifts were 0.32 V off, where 0.25 was allowed and predicting no change gives 0.44. That supports a large change's direction, and not its size. The other quantities are unchecked. No measured shift was compared for Sm. No measured shift was compared for V.", "limits": "There is no silicon channel, gate metal or fixed charge, and the layer was put at the interface by hand. The potentials have no explicit long-range electrostatics. PET-MAD's energies favour large dipoles more than r²SCAN's do, so it probably exaggerates differences between layers. The slab's free faces can set its gap. The melt's height is fixed by an assumed volume for each oxide, which the added thickness mostly repeats.", "note": "This is one small glass. Its step scatters from glass to glass by 0.6 to 1.2 V, depending on the layer, so only the mean of many is a prediction. A state's shares are as our DFT code divides it among the atoms, and another division would give other shares.", "caution": "Some of these results are doubtful; see the notes after them.", "zero_of_the_shifts": "The blank only adds HfO₂ to HfO₂, which should shift nothing, yet its vacuum step lies 0.26 ± 0.05 V from that of the stack with no layer, for an unknown cause. So the zero of these shifts is unsure by about that much, and those from the blank were mostly more negative than the measured ones. This layer's mean shift is negative from the blank and positive from the stack with no layer, so the calculation doesn't show which way it moves a threshold.", "threshold_shift_of_all_cells_V": {"mean": -0.241, "standard_error": 0.066, "cells": 127, "mean_from_the_stack_with_no_layer": 0.026}, "r2SCAN": {"vacuum_step_hafnia_less_silica_eV": -1.84, "slab_gap_eV": 3.007, "highest_filled_state_shares": {"O": 0.95, "Si": 0.03, "Hf": 0.0, "V": 0.0, "Sm": 0.01}, "lowest_empty_state_shares": {"O": 0.28, "Si": 0.01, "Hf": 0.0, "V": 0.7, "Sm": 0.01}, "threshold_shift_V": 0.315, "largest_force_left_eV_per_angstrom": 1.825, "dopants": {"Sm": {"effective_coordination_number": 5.32, "oxygen_bond_angstrom": 2.317, "share_of_its_oxygens_on_Si": 0.42, "share_of_its_oxygens_on_Hf": 0.54}, "V": {"effective_coordination_number": 3.8, "oxygen_bond_angstrom": 1.727, "share_of_its_oxygens_on_Si": 0.44, "share_of_its_oxygens_on_Hf": 0.31}}, "Si_O_Si_bridges": 40, "oxygens_on_one_Si": 16, "O_O_bonds": 0}, "structure_from_the_learned_potentials": {"cell_angstrom": [10.5, 10.5, 30.0], "elements": "O Si Si O O O Si O O O O Si O Si Si O Si Si O O O Si Si O O O O O O O O O Si O O O Si Si O O O Si O O O O Si O Si O Si O O O O Si O O Si Si O O Si Si O O Si O Si O O O Hf O O Hf O O Hf O O O Hf Hf Hf O O Hf O O Hf O O Hf O O O Hf O O O O O O Hf Hf O O O O O O O O O O O Hf Hf O O O O O O Hf Hf O O Hf O O Hf Hf Hf O O O O Hf O Hf Hf Hf O O V Sm O O Sm O O O Sm O O O O V Sm O O O O V V O", "tags": "110111100111101011111011101101111001010000000011000001100111110010010000122122112221122122111222111111122111211212221221112122122211222221111221111111111111111111111111", "positions_angstrom": [[1.751, 2.705, 9.673], [1.777, 8.109, 9.519], [0.545, 3.571, 8.932], [2.288, 9.469, 15.163], [10.156, 4.213, 10.134], [8.099, 0.245, 13.739], [1.148, 2.615, 16.56], [4.433, 6.752, 5.345], [5.133, 9.379, 5.841], [8.685, 9.375, 10.509], [4.856, 5.47, 9.581], [8.834, 6.262, 13.175], [2.392, 8.681, 19.558], [8.955, 9.348, 6.981], [5.756, 3.745, 16.26], [5.259, 4.156, 5.401], [5.951, 5.893, 14.036], [9.84, 8.746, 11.439], [2.864, 9.042, 10.224], [10.314, 1.931, 17.134], [8.635, 5.174, 12.005], [8.358, 6.497, 8.235], [3.638, 9.99, 11.275], [7.536, 6.216, 14.086], [2.113, 1.44, 16.05], [4.256, 7.725, 7.782], [8.835, 6.422, 9.767], [5.729, 6.409, 18.91], [6.817, 6.023, 8.159], [10.435, 0.174, 15.186], [10.393, 9.859, 12.501], [5.594, 5.128, 15.438], [5.654, 0.767, 9.491], [9.848, 2.943, 7.957], [9.446, 10.3, 8.195], [9.118, 7.794, 12.627], [4.066, 5.213, 5.779], [3.23, 2.345, 10.386], [5.896, 3.523, 7.811], [5.955, 1.586, 5.886], [10.474, 4.151, 5.668], [6.244, 3.152, 6.265], [1.408, 8.662, 8.018], [2.59, 8.597, 5.778], [10.284, 9.016, 6.056], [8.441, 7.936, 7.555], [8.719, 4.93, 10.435], [9.771, 1.285, 10.346], [6.064, 0.06, 6.499], [7.864, 3.404, 6.079], [1.165, 8.214, 6.485], [2.559, 4.74, 5.331], [1.379, 4.453, 7.834], [7.265, 0.934, 9.599], [3.722, 9.431, 12.754], [1.242, 4.994, 6.283], [0.971, 6.608, 6.314], [2.457, 6.638, 9.3], [1.596, 0.371, 14.91], [8.778, 0.281, 9.637], [5.12, 10.274, 10.652], [7.341, 4.231, 9.899], [9.262, 3.897, 6.743], [3.867, 6.323, 8.572], [2.788, 0.93, 11.101], [5.434, 0.229, 7.999], [4.122, 8.143, 6.184], [0.49, 8.049, 10.532], [6.134, 4.733, 8.872], [9.126, 5.378, 7.385], [7.634, 10.082, 6.342], [3.843, 5.244, 7.378], [3.776, 2.344, 18.552], [5.601, 7.706, 22.852], [5.6, 10.43, 22.659], [0.408, 2.352, 19.276], [9.101, 7.706, 22.851], [7.353, 5.22, 24.613], [0.496, 7.7, 19.11], [5.175, 7.265, 13.953], [9.103, 10.429, 22.659], [0.35, 2.779, 24.663], [9.101, 3.927, 24.24], [8.976, 5.221, 20.476], [9.389, 10.31, 17.14], [3.85, 5.22, 24.614], [9.099, 2.455, 22.851], [4.046, 8.702, 14.605], [3.85, 8.028, 24.666], [7.35, 2.778, 24.669], [8.99, 10.221, 20.557], [0.317, 1.073, 21.001], [6.913, 3.731, 17.323], [9.102, 9.176, 24.242], [0.351, 8.028, 24.665], [0.352, 10.471, 24.616], [7.3, 6.452, 21.021], [2.207, 5.212, 20.464], [9.709, 2.852, 13.66], [0.286, 9.02, 17.66], [7.198, 4.038, 20.399], [7.44, 1.146, 20.98], [0.406, 6.236, 20.902], [0.35, 5.221, 24.614], [2.102, 3.926, 24.24], [7.198, 7.83, 19.428], [3.949, 3.989, 19.829], [1.2, 3.895, 12.557], [7.351, 10.469, 24.616], [7.381, 0.748, 16.944], [1.239, 3.567, 20.562], [9.103, 5.18, 22.656], [1.834, 3.346, 17.856], [2.102, 10.429, 22.659], [5.602, 5.18, 22.658], [5.602, 2.455, 22.853], [0.139, 9.035, 20.58], [5.602, 3.927, 24.241], [7.35, 6.591, 23.14], [5.482, 9.095, 19.151], [3.528, 3.461, 11.473], [9.058, 6.737, 19.118], [2.102, 2.455, 22.851], [4.61, 0.964, 17.146], [3.851, 2.779, 24.666], [3.851, 1.34, 23.142], [5.548, 5.145, 20.478], [7.352, 8.028, 24.668], [2.1, 5.18, 22.657], [2.101, 9.176, 24.241], [2.007, 6.231, 18.631], [3.872, 6.354, 21.018], [0.35, 6.59, 23.139], [5.602, 9.177, 24.242], [0.35, 1.34, 23.141], [2.1, 7.707, 22.849], [3.851, 10.47, 24.617], [2.167, 1.14, 19.057], [3.642, 7.35, 16.314], [1.976, 10.309, 20.575], [7.311, 9.098, 20.966], [7.35, 1.341, 23.142], [3.85, 6.591, 23.14], [5.714, 0.059, 20.533], [4.275, 3.687, 17.017], [5.471, 4.964, 12.799], [3.68, 4.892, 12.561], [2.909, 5.281, 16.252], [4.613, 2.06, 9.587], [3.819, 0.622, 21.045], [0.558, 1.711, 11.953], [8.364, 9.26, 18.645], [5.51, 1.705, 19.342], [8.704, 8.967, 15.533], [7.581, 2.474, 18.879], [3.101, 4.932, 14.185], [9.453, 3.755, 19.226], [5.838, 2.412, 15.278], [5.497, 9.952, 15.161], [9.246, 9.73, 14.111], [3.934, 7.686, 18.444], [9.304, 0.976, 19.0], [3.17, 6.235, 11.902], [10.121, 5.751, 14.01], [1.762, 1.129, 13.551], [0.256, 4.084, 13.885], [5.882, 0.838, 16.084], [1.038, 3.88, 15.535]]}, "structure_after_r2SCAN": {"cell_angstrom": [10.5, 10.5, 30.0], "elements": "O Si Si O O O Si O O O O Si O Si Si O Si Si O O O Si Si O O O O O O O O O Si O O O Si Si O O O Si O O O O Si O Si O Si O O O O Si O O Si Si O O Si Si O O Si O Si O O O Hf O O Hf O O Hf O O O Hf Hf Hf O O Hf O O Hf O O Hf O O O Hf O O O O O O Hf Hf O O O O O O O O O O O Hf Hf O O O O O O Hf Hf O O Hf O O Hf Hf Hf O O O O Hf O Hf Hf Hf O O V Sm O O Sm O O O Sm O O O O V Sm O O O O V V O", "tags": "110111100111101011111011101101111001010000000011000001100111110010010000122122112221122122111222111111122111211212221221112122122211222221111221111111111111111111111111", "positions_angstrom": [[1.785, 2.761, 9.683], [1.758, 8.15, 9.552], [0.545, 3.571, 8.932], [2.654, 10.077, 15.386], [10.163, 4.126, 10.18], [8.616, 0.961, 13.755], [1.264, 3.122, 16.708], [4.433, 6.752, 5.345], [5.133, 9.379, 5.841], [8.694, 9.434, 10.553], [4.857, 5.475, 9.578], [8.72, 6.101, 13.056], [2.566, 9.151, 19.852], [8.955, 9.348, 6.981], [5.897, 4.13, 16.436], [5.259, 4.156, 5.401], [5.826, 6.051, 14.045], [9.689, 8.559, 11.484], [2.827, 9.124, 10.26], [10.498, 2.347, 17.324], [8.659, 4.828, 12.042], [8.358, 6.497, 8.235], [3.635, 10.078, 11.289], [7.448, 5.993, 14.015], [2.216, 2.149, 15.845], [4.256, 7.725, 7.782], [8.854, 6.32, 9.76], [5.923, 6.943, 19.165], [6.817, 6.023, 8.159], [10.699, 0.471, 15.521], [10.155, 9.344, 12.87], [5.394, 5.402, 15.521], [5.692, 0.792, 9.485], [9.848, 2.943, 7.957], [9.446, 10.3, 8.195], [8.744, 7.396, 12.127], [4.066, 5.213, 5.779], [3.307, 2.434, 10.403], [5.896, 3.523, 7.811], [5.955, 1.586, 5.886], [10.474, 4.151, 5.668], [6.244, 3.152, 6.265], [1.408, 8.662, 8.018], [2.59, 8.597, 5.778], [10.284, 9.016, 6.056], [8.441, 7.936, 7.555], [8.693, 4.845, 10.438], [9.833, 1.288, 10.392], [6.064, 0.06, 6.499], [7.864, 3.404, 6.079], [1.165, 8.214, 6.485], [2.559, 4.74, 5.331], [1.379, 4.453, 7.834], [7.306, 0.949, 9.583], [3.752, 9.588, 12.799], [1.242, 4.994, 6.283], [0.971, 6.608, 6.314], [2.464, 6.677, 9.312], [1.753, 0.816, 14.998], [8.827, 0.295, 9.661], [5.122, 10.318, 10.645], [7.308, 4.193, 9.898], [9.262, 3.897, 6.743], [3.867, 6.323, 8.572], [2.844, 1.05, 11.147], [5.434, 0.229, 7.999], [4.122, 8.143, 6.184], [0.462, 8.071, 10.564], [6.134, 4.733, 8.872], [9.126, 5.378, 7.385], [7.634, 10.082, 6.342], [3.843, 5.244, 7.378], [3.965, 2.793, 18.913], [5.805, 8.198, 23.129], [5.804, 10.921, 22.936], [0.652, 2.802, 19.491], [9.304, 8.198, 23.128], [7.556, 5.712, 24.89], [0.692, 8.164, 19.396], [5.348, 7.558, 14.017], [9.307, 10.921, 22.936], [0.554, 3.271, 24.94], [9.304, 4.419, 24.517], [9.16, 5.728, 20.748], [9.54, 10.736, 17.374], [4.053, 5.712, 24.891], [9.302, 2.947, 23.128], [4.234, 9.041, 14.697], [4.054, 8.52, 24.943], [7.554, 3.27, 24.946], [9.188, 10.738, 20.821], [0.518, 1.57, 21.258], [7.225, 4.277, 17.259], [9.306, 9.668, 24.519], [0.555, 8.52, 24.942], [0.555, 10.962, 24.893], [7.493, 6.962, 21.309], [2.436, 5.704, 20.734], [10.204, 3.378, 13.974], [0.402, 9.4, 17.905], [7.398, 4.583, 20.552], [7.654, 1.659, 21.253], [0.611, 6.676, 21.173], [0.553, 5.712, 24.891], [2.305, 4.418, 24.517], [7.39, 8.349, 19.726], [4.211, 4.501, 20.098], [1.464, 4.357, 12.516], [7.554, 10.961, 24.893], [7.463, 1.189, 17.203], [1.676, 3.95, 20.713], [9.306, 5.672, 22.933], [2.065, 3.706, 18.024], [2.305, 10.921, 22.936], [5.805, 5.672, 22.935], [5.805, 2.947, 23.13], [0.328, 9.524, 20.847], [5.805, 4.418, 24.518], [7.554, 7.083, 23.417], [5.695, 9.63, 19.445], [3.523, 3.625, 11.426], [9.244, 7.237, 19.412], [2.305, 2.946, 23.128], [4.689, 1.332, 17.431], [4.055, 3.271, 24.944], [4.054, 1.832, 23.419], [5.75, 5.685, 20.744], [7.555, 8.52, 24.945], [2.304, 5.672, 22.934], [2.305, 9.668, 24.518], [2.212, 6.701, 18.89], [4.075, 6.854, 21.301], [0.554, 7.082, 23.416], [5.805, 9.668, 24.519], [0.553, 1.832, 23.418], [2.304, 8.198, 23.126], [4.054, 10.962, 24.894], [2.349, 1.519, 19.273], [3.841, 7.819, 16.396], [2.167, 10.785, 20.853], [7.525, 9.603, 21.263], [7.554, 1.832, 23.419], [4.054, 7.083, 23.417], [5.933, 0.59, 20.814], [4.556, 4.064, 17.393], [5.096, 5.091, 12.97], [3.29, 5.083, 12.607], [3.125, 5.7, 16.457], [4.685, 2.116, 9.609], [4.018, 1.19, 21.288], [0.56, 2.237, 11.908], [8.537, 9.764, 18.923], [5.758, 2.191, 19.561], [8.704, 9.602, 15.715], [7.827, 3.014, 18.962], [2.712, 5.488, 14.271], [9.754, 4.258, 19.547], [5.892, 2.751, 15.517], [5.632, 10.323, 15.376], [9.492, 10.255, 14.339], [4.134, 8.268, 18.574], [9.531, 1.45, 19.226], [3.091, 6.453, 11.841], [10.107, 6.034, 13.926], [1.558, 1.184, 13.473], [0.7, 4.648, 14.072], [5.956, 1.193, 16.35], [1.021, 4.532, 15.916]]}, "notes_on_the_results": {"known_limit": "Where our DFT code holds a lanthanide's 4f shell in the core, it uses pslibrary's PAW files with an added f projector. That projector was set by agreement with VASP, so a repeat in VASP isn't wholly independent. "}, "run_times": ["melt and quench of 2 cells with the learned potential PET-MAD, 64 runs (168 atoms): 2,203 to 5,305 s each on 4 vCPUs (AMD EPYC, Intel Xeon).", "r²SCAN relaxation in our DFT code, 128 runs (168 atoms): 153 to 782 s each on 16 vCPUs (AMD EPYC, Intel Xeon).", "HSE06 single point in our DFT code, 4 runs (168 atoms): 536 to 917 s each on 16 vCPUs (AMD EPYC)."]}